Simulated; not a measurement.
{"material": "rutile TiO₂ with 1 Ca for Ti and 2 interstitial H in 16 formula units, in the lowest arrangement found, stress-free", "wanted": "its energy against competing phases", "series": ["rutile TiO₂ with 1 Ca for Ti in 16 formula units, made neutral, in the lowest arrangement found, stress-free: what makes it neutral changes", "rutile TiO₂ with 1 M for Ti and 2 interstitial H in 16 formula units, in the lowest arrangement found, stress-free: M changes", "rutile TiO₂ with n times 1 Ca for Ti and 2 interstitial H, in the lowest arrangement found, stress-free: the share changes"], "method": "Plane-wave PAW DFT in VASP 6.6.1 (a patched build, r10), at 0 K and without spin, in a neutral periodic cell, Ti₁₅CaH₂O₃₂. It has a cutoff of 600 eV, mostly the GW potentials, a correction for Pulay stress, and 8 k-points, moved a quarter of a step off Γ. The learned potential PET-MAD relaxed all 294 distinct arrangements of the added and missing atoms. It then searched for distortions from 222 shaken starts, and PBEsol relaxed its lowest 6 minima and went on from the lowest. The arrangements had two searches, of which the second and longer favoured symmetric ones, and replaced the first only if PBEsol put it 3 meV per formula unit lower. Each functional relaxed the atoms and the lattice itself, and went on downhill wherever a vibration at Γ was unstable, alone or with a strain, whose stiffness was taken from the learned potential. So only distortions with this cell's period were tried. Each other phase has its own search and relaxations, in a cell and on a k-mesh of its own. HSE06's energies are for the r²SCAN+rVV10 structures, as PBEsol's on a fine k-mesh plus the hybrid's change from it on a coarse one.", "definitions": "A formula unit is that of the undoped host, TiO₂, with its share of any added or missing atoms. Energies have no zero-point or thermal part, and no surfaces. A cell's framework is the bonds of the cations on Ti's sites, up to 1.3 times each one's mean length. The cell counts as its phase while it keeps most of the ideal framework's bonds, gains few others, and keeps roughly its shape, so it may be tilted, distorted, or rebuilt around a dopant. Coordinations are Hoppe's effective ones.", "known_errors": ["Against measurements, where the first method is judged by marks that were set beforehand.", "The enthalpy from undoped rutile to anatase, brookite and α-PbO₂-type TiO₂, in r²SCAN+rVV10, PBEsol, the LDA and HSE06: 3 changes are off by 169%, 287%, 240% and 305% of their mean size (mark 50%); the sign is right in 0, 0, 0 and 0 of 3 (mark 100%). That misses.", "Every method here puts undoped anatase, brookite and α-PbO₂-type TiO₂ below rutile, though all three are measured to lie above it.", "In four cases, finer k-meshes moved these energies by up to 1.5 meV per formula unit (6% of that difference), and HSE06's by up to 4 meV (1% of that one).", "A doped cell is one arrangement, and not an average over them. So the arrangement, and the cell's shape, can decide the sign of a change, and of a trend with the share.", "The learned potential slightly favours polar forms. Of the first 135 cells that were searched again from another seed, two ended lower, by 1 and 4 meV per formula unit. "], "the anatase phase's energy over the rutile one's, in meV per formula unit": {"r²SCAN+rVV10": 4.1, "PBEsol": -49.9, "LDA": -22.2, "HSE06": -82.3, "methods_agree_on_the_sign": "no"}, "changes": {"from": "rutile TiO₂, stress-free", "the anatase phase's energy over the rutile one's, in meV per formula unit": {"r²SCAN+rVV10": 8.4, "PBEsol": 12.9, "LDA": 12.4, "HSE06": 9.0, "methods_agree_on_the_sign": "yes"}}, "each_phase_in_r²SCAN+rVV10": {"rutile": {"space_group": "P1", "a_b_c_A": [4.695, 4.567, 2.993], "volume_per_formula_unit_A3": 32.08, "mean_bond_A_and_coordination": {"Ti": [1.947, 5.6], "Ca": [2.222, 6.0], "H": [0.98, 1.0]}, "framework's_bonds": {"ideal": 96, "lost": 0, "new": 0}, "largest_shift_from_an_ideal_site_A": 0.36, "HSE06_gap_eV": 3.58}, "anatase": {"space_group": "C2", "a_b_c_A": [3.79, 3.79, 9.78], "volume_per_formula_unit_A3": 35.12, "mean_bond_A_and_coordination": {"Ti": [1.941, 5.7], "Ca": [2.239, 6.0], "H": [0.97, 1.0]}, "framework's_bonds": {"ideal": 96, "lost": 2, "new": 0}, "largest_shift_from_an_ideal_site_A": 0.62, "HSE06_gap_eV": 3.74}}, "run_times": ["a search with the learned potential PET-MAD, 2 runs (50 atoms): 287 to 854 s each on 16 vCPUs (AMD EPYC, Intel Xeon).", "a search with the learned potential PET-MAD, 2 runs (50 atoms): 575 to 747 s each on 32 vCPUs (AMD EPYC).", "PBEsol relaxation in VASP, 13 runs (50 atoms): 289 to 1,292 s each on 32 vCPUs (AMD EPYC, Intel Xeon).", "PBEsol forces on displaced atoms in VASP, 32 runs (50 atoms): 1,243 to 2,509 s each on 32 vCPUs (AMD EPYC, Intel Xeon).", "r²SCAN+rVV10 relaxation in VASP, 4 runs (50 atoms): 896 to 2,384 s each on 32 vCPUs (AMD EPYC).", "PBEsol permittivity and Born charges by perturbation theory in VASP, 3 runs (50 atoms): 2,039 to 3,723 s each on 32 vCPUs (AMD EPYC, Intel Xeon).", "r²SCAN+rVV10 forces on displaced atoms in VASP, 17 runs (50 atoms): 847 to 2,139 s each on 32 vCPUs (AMD EPYC, Intel Xeon).", "r²SCAN+rVV10 relaxation under constant forces in VASP, 4 runs (50 atoms): 1,389 to 2,818 s each on 32 vCPUs (AMD EPYC, Intel Xeon).", "r²SCAN+rVV10 levels on a fine mesh in VASP (50 atoms): 1,167 s on 32 vCPUs (Intel Xeon).", "PBEsol relaxation under constant forces in VASP, 2 runs (50 atoms): 1,034 to 1,054 s each on 32 vCPUs (AMD EPYC).", "PBEsol levels on a fine mesh in VASP, 3 runs (50 atoms): 746 to 773 s each on 32 vCPUs (AMD EPYC).", "LDA relaxation in VASP, 2 runs (50 atoms): 600 to 1,243 s each on 32 vCPUs (AMD EPYC).", "LDA forces on displaced atoms in VASP, 10 runs (50 atoms): 446 to 1,850 s each on 32 vCPUs (AMD EPYC, Intel Xeon).", "LDA permittivity and Born charges by perturbation theory in VASP (50 atoms): 4,033 s on 32 vCPUs (AMD EPYC).", "LDA relaxation under constant forces in VASP, 2 runs (50 atoms): 722 to 746 s each on 32 vCPUs (AMD EPYC).", "LDA levels on a fine mesh in VASP (50 atoms): 1,054 s on 32 vCPUs (AMD EPYC).", "HSE06 single point in VASP, 2 runs (50 atoms): 1,239 to 2,644 s each on 32 vCPUs (AMD EPYC).", "dielectric-dependent hybrid single point in VASP (50 atoms): 1,667 s on 32 vCPUs (Intel Xeon)."]}